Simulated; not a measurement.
{"formula": "CaHPO4·2H2O", "space_group": "Cc", "property": "infrared spectrum", "method": {"name": "r²SCAN+rVV10, from the harmonic vibrations at Γ and the Born charges, with the response to a field in r²SCAN", "program": "dft", "known_error": "In our tests of r²SCAN on 200 measured infrared and Raman lines of 41 crystals, half of the frequencies were within 1.6% and nine in ten within 7%, soft ones worst, but no intensity was compared with a measurement."}, "notes": ["By symmetry, the optical modes are 37A′ + 38A″, seen in both Raman and infrared spectra.", "Only a few kinds of bond are examined in naming a mode's motion, so it may also stretch others.", "The lines are at their harmonic, transverse frequencies. Stability away from Γ wasn't calculated. Intensities are areas, averaged over directions and for a mole of the formula as it's written. A relative one has the largest as 100. Brackets give the direction of the field that is absorbed. Only the main shares of the kinetic energy are given.", "Harmonic stretches of bonds to H lie several per cent above the real ones.", "The remaining notes are on the crystal's structure and ground state.", "The gap in r²SCAN+rVV10 is typically 20 to 30% too narrow, by our tests."], "caution": "Some of these results are doubtful; see the notes after them.", "values": {"infrared_active_lines": 75, "strongest_line_cm-1": 3004, "its_intensity_km_per_mol": 1419, "total_intensity_km_per_mol": 12213, "highest_polar_longitudinal_frequency_cm-1": 3637, "lines": [{"frequency_cm-1": 106, "symmetry": "A″ (∥ b)", "relative_intensity": 0, "raman_active": true, "kinetic_energy": "O 82%", "motion": "shifts H₂O groups"}, {"frequency_cm-1": 109, "symmetry": "A′ (⊥ b)", "relative_intensity": 1, "raman_active": true, "kinetic_energy": "O 93%", "motion": "shifts H₂O groups"}, {"frequency_cm-1": 121, "symmetry": "A′ (⊥ b)", "relative_intensity": 0, "raman_active": true, "kinetic_energy": "O 94%", "motion": "turns HPO₄ groups"}, {"frequency_cm-1": 125, "symmetry": "A″ (∥ b)", "relative_intensity": 0, "raman_active": true, "kinetic_energy": "O 87%", "motion": "shifts H₂O groups"}, {"frequency_cm-1": 138, "symmetry": "A′ (⊥ b)", "relative_intensity": 0, "raman_active": true, "kinetic_energy": "O 77%", "motion": "shifts H₂O groups"}, {"frequency_cm-1": 144, "symmetry": "A″ (∥ b)", "relative_intensity": 0, "raman_active": true, "kinetic_energy": "O 79%"}, {"frequency_cm-1": 150, "symmetry": "A″ (∥ b)", "relative_intensity": 0, "raman_active": true, "kinetic_energy": "O 68%, Ca 24%"}, {"frequency_cm-1": 156, "symmetry": "A′ (⊥ b)", "relative_intensity": 0, "raman_active": true, "kinetic_energy": "O 55%, Ca 31%"}, {"frequency_cm-1": 163, "symmetry": "A″ (∥ b)", "relative_intensity": 0, "raman_active": true, "kinetic_energy": "O 57%, Ca 24%, P 17%"}, {"frequency_cm-1": 179, "symmetry": "A′ (⊥ b)", "relative_intensity": 5, "raman_active": true, "kinetic_energy": "O 82%"}, {"frequency_cm-1": 184, "symmetry": "A″ (∥ b)", "relative_intensity": 0, "raman_active": true, "kinetic_energy": "O 59%, Ca 25%"}, {"frequency_cm-1": 188, "symmetry": "A′ (⊥ b)", "relative_intensity": 0, "raman_active": true, "kinetic_energy": "O 65%, Ca 23%"}, {"frequency_cm-1": 199, "symmetry": "A″ (∥ b)", "relative_intensity": 0, "raman_active": true, "kinetic_energy": "O 77%, Ca 20%"}, {"frequency_cm-1": 204, "symmetry": "A″ (∥ b)", "relative_intensity": 2, "raman_active": true, "kinetic_energy": "O 70%, Ca 21%"}, {"frequency_cm-1": 211, "symmetry": "A′ (⊥ b)", "relative_intensity": 1, "raman_active": true, "kinetic_energy": "O 73%, Ca 16%", "motion": "shifts H₂O groups"}, {"frequency_cm-1": 217, "symmetry": "A″ (∥ b)", "relative_intensity": 5, "raman_active": true, "kinetic_energy": "O 57%, Ca 29%"}, {"frequency_cm-1": 226, "symmetry": "A′ (⊥ b)", "relative_intensity": 3, "raman_active": true, "kinetic_energy": "Ca 45%, O 44%"}, {"frequency_cm-1": 232, "symmetry": "A″ (∥ b)", "relative_intensity": 0, "raman_active": true, "kinetic_energy": "O 70%, Ca 21%"}, {"frequency_cm-1": 241, "symmetry": "A′ (⊥ b)", "relative_intensity": 11, "raman_active": true, "kinetic_energy": "O 68%, Ca 21%"}, {"frequency_cm-1": 245, "symmetry": "A″ (∥ b)", "relative_intensity": 3, "raman_active": true, "kinetic_energy": "O 62%, Ca 23%"}, {"frequency_cm-1": 252, "symmetry": "A′ (⊥ b)", "relative_intensity": 9, "raman_active": true, "kinetic_energy": "O 70%, Ca 24%"}, {"frequency_cm-1": 270, "symmetry": "A′ (⊥ b)", "relative_intensity": 11, "raman_active": true, "kinetic_energy": "O 76%, Ca 18%"}, {"frequency_cm-1": 272, "symmetry": "A″ (∥ b)", "relative_intensity": 2, "raman_active": true, "kinetic_energy": "O 80%"}, {"frequency_cm-1": 298, "symmetry": "A′ (⊥ b)", "relative_intensity": 2, "raman_active": true, "kinetic_energy": "O 70%, Ca 19%", "motion": "shifts H₂O groups"}, {"frequency_cm-1": 312, "symmetry": "A″ (∥ b)", "relative_intensity": 0, "raman_active": true, "kinetic_energy": "O 67%, Ca 23%", "motion": "shifts H₂O groups"}, {"frequency_cm-1": 343, "symmetry": "A′ (⊥ b)", "relative_intensity": 0, "raman_active": true, "kinetic_energy": "O 73%, Ca 18%"}, {"frequency_cm-1": 349, "symmetry": "A″ (∥ b)", "relative_intensity": 0, "raman_active": true, "kinetic_energy": "O 69%, Ca 24%", "motion": "shifts H₂O groups"}, {"frequency_cm-1": 387, "symmetry": "A′ (⊥ b)", "relative_intensity": 0, "raman_active": true, "kinetic_energy": "O 90%", "motion": "bends HPO₄ groups"}, {"frequency_cm-1": 406, "symmetry": "A′ (⊥ b)", "relative_intensity": 1, "raman_active": true, "kinetic_energy": "O 88%", "motion": "bends HPO₄ groups"}, {"frequency_cm-1": 427, "symmetry": "A″ (∥ b)", "relative_intensity": 2, "raman_active": true, "kinetic_energy": "O 86%", "motion": "bends HPO₄ groups"}, {"frequency_cm-1": 447, "symmetry": "A″ (∥ b)", "relative_intensity": 0, "raman_active": true, "kinetic_energy": "O 95%", "motion": "bends HPO₄ groups"}, {"frequency_cm-1": 454, "symmetry": "A′ (⊥ b)", "relative_intensity": 14, "raman_active": true, "kinetic_energy": "H 83%", "motion": "turns H₂O groups"}, {"frequency_cm-1": 490, "symmetry": "A″ (∥ b)", "relative_intensity": 0, "raman_active": true, "kinetic_energy": "H 94%", "motion": "turns H₂O groups"}, {"frequency_cm-1": 500, "symmetry": "A′ (⊥ b)", "relative_intensity": 8, "raman_active": true, "kinetic_energy": "O 55%, H 25%, P 19%", "motion": "bends HPO₄ groups"}, {"frequency_cm-1": 517, "symmetry": "A′ (⊥ b)", "relative_intensity": 19, "raman_active": true, "kinetic_energy": "O 71%, P 22%", "motion": "bends HPO₄ groups"}, {"frequency_cm-1": 519, "symmetry": "A″ (∥ b)", "relative_intensity": 5, "raman_active": true, "kinetic_energy": "O 74%, P 19%", "motion": "bends HPO₄ groups"}, {"frequency_cm-1": 540, "symmetry": "A″ (∥ b)", "relative_intensity": 0, "raman_active": true, "kinetic_energy": "O 76%, P 16%", "motion": "bends HPO₄ groups"}, {"frequency_cm-1": 551, "symmetry": "A′ (⊥ b)", "relative_intensity": 9, "raman_active": true, "kinetic_energy": "H 52%, O 38%"}, {"frequency_cm-1": 564, "symmetry": "A″ (∥ b)", "relative_intensity": 0, "raman_active": true, "kinetic_energy": "H 72%, O 22%", "motion": "turns H₂O groups"}, {"frequency_cm-1": 579, "symmetry": "A′ (⊥ b)", "relative_intensity": 1, "raman_active": true, "kinetic_energy": "O 50%, H 31%, P 18%", "motion": "bends HPO₄ groups"}, {"frequency_cm-1": 586, "symmetry": "A″ (∥ b)", "relative_intensity": 0, "raman_active": true, "kinetic_energy": "O 60%, H 21%, P 17%", "motion": "bends HPO₄ groups"}, {"frequency_cm-1": 609, "symmetry": "A′ (⊥ b)", "relative_intensity": 3, "raman_active": true, "kinetic_energy": "H 93%", "motion": "turns H₂O groups"}, {"frequency_cm-1": 661, "symmetry": "A″ (∥ b)", "relative_intensity": 2, "raman_active": true, "kinetic_energy": "H 93%", "motion": "turns H₂O groups"}, {"frequency_cm-1": 693, "symmetry": "A″ (∥ b)", "relative_intensity": 3, "raman_active": true, "kinetic_energy": "H 93%", "motion": "turns H₂O groups"}, {"frequency_cm-1": 726, "symmetry": "A′ (⊥ b)", "relative_intensity": 7, "raman_active": true, "kinetic_energy": "H 94%", "motion": "turns H₂O groups"}, {"frequency_cm-1": 806, "symmetry": "A″ (∥ b)", "relative_intensity": 3, "raman_active": true, "kinetic_energy": "H 94%", "motion": "turns H₂O groups"}, {"frequency_cm-1": 809, "symmetry": "A′ (⊥ b)", "relative_intensity": 8, "raman_active": true, "kinetic_energy": "H 97%", "motion": "turns H₂O groups"}, {"frequency_cm-1": 825, "symmetry": "A′ (⊥ b)", "relative_intensity": 32, "raman_active": true, "kinetic_energy": "O 54%, H 30%, P 16%", "motion": "stretches P–O"}, {"frequency_cm-1": 836, "symmetry": "A″ (∥ b)", "relative_intensity": 4, "raman_active": true, "kinetic_energy": "O 56%, H 26%, P 18%", "motion": "stretches P–O"}, {"frequency_cm-1": 887, "symmetry": "A′ (⊥ b)", "relative_intensity": 9, "raman_active": true, "kinetic_energy": "H 91%", "motion": "turns H₂O groups"}, {"frequency_cm-1": 899, "symmetry": "A″ (∥ b)", "relative_intensity": 3, "raman_active": true, "kinetic_energy": "H 93%", "motion": "bends HPO₄ groups"}, {"frequency_cm-1": 920, "symmetry": "A′ (⊥ b)", "relative_intensity": 0, "raman_active": true, "kinetic_energy": "H 68%, O 19%", "motion": "bends HPO₄ groups"}, {"frequency_cm-1": 925, "symmetry": "A″ (∥ b)", "relative_intensity": 0, "raman_active": true, "kinetic_energy": "H 71%, O 21%"}, {"frequency_cm-1": 988, "symmetry": "A′ (⊥ b)", "relative_intensity": 13, "raman_active": true, "kinetic_energy": "O 84%, P 15%", "motion": "stretches P–O"}, {"frequency_cm-1": 1005, "symmetry": "A″ (∥ b)", "relative_intensity": 6, "raman_active": true, "kinetic_energy": "O 79%, P 19%", "motion": "stretches P–O symmetrically"}, {"frequency_cm-1": 1062, "symmetry": "A′ (⊥ b)", "relative_intensity": 26, "raman_active": true, "kinetic_energy": "O 58%, P 34%", "motion": "stretches P–O antisymmetrically"}, {"frequency_cm-1": 1069, "symmetry": "A″ (∥ b)", "relative_intensity": 31, "raman_active": true, "kinetic_energy": "O 55%, P 39%", "motion": "stretches P–O antisymmetrically"}, {"frequency_cm-1": 1122, "symmetry": "A″ (∥ b)", "relative_intensity": 10, "raman_active": true, "kinetic_energy": "O 56%, P 42%", "motion": "stretches P–O antisymmetrically"}, {"frequency_cm-1": 1139, "symmetry": "A′ (⊥ b)", "relative_intensity": 34, "raman_active": true, "kinetic_energy": "O 53%, P 42%", "motion": "stretches P–O antisymmetrically"}, {"frequency_cm-1": 1232, "symmetry": "A″ (∥ b)", "relative_intensity": 21, "raman_active": true, "kinetic_energy": "H 86%", "motion": "bends HPO₄ groups"}, {"frequency_cm-1": 1260, "symmetry": "A′ (⊥ b)", "relative_intensity": 1, "raman_active": true, "kinetic_energy": "H 82%", "motion": "bends HPO₄ groups"}, {"frequency_cm-1": 1633, "symmetry": "A′ (⊥ b)", "relative_intensity": 5, "raman_active": true, "kinetic_energy": "H 93%", "motion": "bends H₂O groups"}, {"frequency_cm-1": 1667, "symmetry": "A″ (∥ b)", "relative_intensity": 3, "raman_active": true, "kinetic_energy": "H 94%", "motion": "bends H₂O groups"}, {"frequency_cm-1": 1681, "symmetry": "A′ (⊥ b)", "relative_intensity": 5, "raman_active": true, "kinetic_energy": "H 93%", "motion": "bends H₂O groups"}, {"frequency_cm-1": 1717, "symmetry": "A″ (∥ b)", "relative_intensity": 6, "raman_active": true, "kinetic_energy": "H 94%", "motion": "bends H₂O groups"}, {"frequency_cm-1": 3004, "symmetry": "A′ (⊥ b)", "relative_intensity": 100, "raman_active": true, "kinetic_energy": "H 93%", "motion": "stretches O–H"}, {"frequency_cm-1": 3039, "symmetry": "A″ (∥ b)", "relative_intensity": 78, "raman_active": true, "kinetic_energy": "H 94%", "motion": "stretches O–H"}, {"frequency_cm-1": 3284, "symmetry": "A′ (⊥ b)", "relative_intensity": 89, "raman_active": true, "kinetic_energy": "H 93%", "motion": "stretches O–H"}, {"frequency_cm-1": 3287, "symmetry": "A″ (∥ b)", "relative_intensity": 0, "raman_active": true, "kinetic_energy": "H 95%", "motion": "stretches O–H"}, {"frequency_cm-1": 3359, "symmetry": "A′ (⊥ b)", "relative_intensity": 2, "raman_active": true, "kinetic_energy": "H 95%", "motion": "stretches O–H"}, {"frequency_cm-1": 3395, "symmetry": "A″ (∥ b)", "relative_intensity": 91, "raman_active": true, "kinetic_energy": "H 93%", "motion": "stretches O–H antisymmetrically"}, {"frequency_cm-1": 3549, "symmetry": "A″ (∥ b)", "relative_intensity": 10, "raman_active": true, "kinetic_energy": "H 96%", "motion": "stretches O–H symmetrically"}, {"frequency_cm-1": 3549, "symmetry": "A′ (⊥ b)", "relative_intensity": 34, "raman_active": true, "kinetic_energy": "H 96%", "motion": "stretches O–H symmetrically"}, {"frequency_cm-1": 3586, "symmetry": "A′ (⊥ b)", "relative_intensity": 18, "raman_active": true, "kinetic_energy": "H 93%", "motion": "stretches O–H antisymmetrically"}, {"frequency_cm-1": 3601, "symmetry": "A″ (∥ b)", "relative_intensity": 81, "raman_active": true, "kinetic_energy": "H 93%", "motion": "stretches O–H antisymmetrically"}]}, "structure": {"cell": {"a": 6.279, "b": 15.057, "c": 5.773, "beta": 119.43}, "sites": [["Ca", "4a", 0, 0.171, 0], ["H", "4a", 0.0973, 0.4341, 0.0972], ["H", "4a", 0.2435, 0.0867, 0.5341], ["H", "4a", 0.2494, 0.0079, 0.3588], ["H", "4a", 0.2663, 0.4874, 0.753], ["H", "4a", 0.2919, 0.3296, 0.8895], ["P", "4a", 0.4823, 0.1771, 0.9857], ["O", "4a", 0.0731, 0.2822, 0.3099], ["O", "4a", 0.2199, 0.3683, 0.7276], ["O", "4a", 0.2475, 0.0732, 0.3688], ["O", "4a", 0.2622, 0.4482, 0.2377], ["O", "4a", 0.2879, 0.1059, 0.8517], ["O", "4a", 0.387, 0.2472, 0.1061]], "relaxed_in": "r²SCAN+rVV10", "starting_structure": "a measured one, of the deuterated compound, from the Crystallography Open Database"}, "ground_state": {"method": "r²SCAN+rVV10", "program": "dft", "energy_above_hull_meV_per_atom": 0, "magnetic_order": "none"}, "notes_on_the_results": {"notes": ["The second strongest line, at 3395 cm⁻¹, is 91% as strong as the strongest, so a small error could make them change places.", "The Born charges, as means over directions and each element's atoms, are 2.41 for Ca, 0.63 for H, 3.19 for P and −1.45 for O. A line's dipole needn't follow from the mean Born charges, since their principal values run from 0.26 to 1.50 for H and from −2.34 to −0.86 for O."]}, "run_times": {"this_property": ["r²SCAN+rVV10 finite-difference Γ-point phonons with their ground state (26 atoms, 40 k-points): 5.3 min on 16 vCPUs (Intel Xeon).", "r²SCAN DFPT permittivity and Born charges with their ground state (26 atoms, 40 k-points, further k-points of its own for the field's response): 14 s on 16 vCPUs (AMD EPYC).", "Together these used 89 vCPU-minutes."]}}